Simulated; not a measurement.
{"material": "amorphous Si₅₆Al₄₄ oxide", "nominal_atomic_percent": {"Al": 15.83, "O": 64.03, "Si": 20.14}, "how_its_cells_were_made": "The learned potential PET-MAD-S 1.6 cooled 6 melts of about 101 atoms (starting temperature 3900 to 4300 K) at 86 to 95 K/ps, with its pressure corrected to DFT's, to 45% of their starting temperature, and then to 300 K in a few ps. VASP, in r²SCAN+rVV10 without spin, then relaxed each glass's atoms and volume at 0 K. Springs kept the hot anions from pairing. So fast a quench leaves more disorder than a real glass has, and the composition may really crystallise or unmix.", "cell": "Number 1 of 6. One cell's values scatter about the glass's.", "atoms_in_the_cell": {"Al": 16, "O": 64, "Si": 20}, "structure": {"method": "A learned potential's quench, last relaxed in r²SCAN+rVV10 by our DFT code.", "cubic_cell_side_angstrom": 10.811, "positions_angstrom": {"Al": [[6.81, 8.54, 0.25], [8.87, 10.37, 0.65], [0.29, 3.32, 4.82], [1.29, 4.44, 8.35], [10.37, 9.73, 7.08], [10.69, 5.65, 5.96], [5.37, 6.24, 7.04], [3.33, 10.53, 10.67], [8.24, 0.68, 8.42], [1.22, 1.62, 7.45], [0.22, 0.19, 9.88], [1.12, 9.02, 0.53], [3.14, 4.69, 5.83], [7.66, 5.88, 8.64], [0.51, 7.28, 8.76], [8.68, 3.61, 3.53]], "O": [[4.93, 10.26, 7.68], [8.63, 10.31, 7.07], [6.02, 7.45, 1.31], [4.33, 9.2, 10.06], [9.83, 3.98, 5.93], [1.78, 9.98, 9.94], [2.5, 9.78, 4.03], [9.87, 2.26, 3.93], [3.84, 0.74, 5.64], [6.95, 2.05, 0.51], [1.49, 5.59, 2.5], [1.36, 4.72, 5.37], [8.81, 0.0, 4.52], [7.24, 3.79, 4.46], [2.26, 7.36, 8.76], [7.16, 6.69, 7.02], [8.64, 2.05, 7.44], [2.5, 10.41, 1.45], [5.79, 5.54, 8.67], [7.51, 8.73, 5.4], [6.65, 0.74, 9.07], [6.49, 0.4, 5.83], [0.39, 0.15, 3.15], [6.94, 4.42, 10.45], [0.22, 3.07, 7.85], [7.21, 6.41, 4.42], [9.84, 6.14, 1.47], [1.39, 8.13, 1.95], [1.42, 1.98, 5.64], [0.71, 1.8, 10.39], [9.19, 0.23, 9.79], [5.55, 5.22, 2.88], [0.17, 7.58, 10.49], [2.63, 1.45, 3.34], [9.51, 6.86, 5.66], [10.18, 4.68, 3.66], [8.59, 8.47, 0.73], [10.29, 8.38, 8.05], [3.7, 6.96, 2.52], [0.29, 9.46, 5.53], [2.71, 1.62, 8.37], [4.61, 5.47, 0.41], [0.49, 5.83, 7.64], [0.3, 0.27, 7.95], [4.7, 7.83, 7.78], [4.61, 0.89, 10.79], [9.28, 3.2, 10.41], [0.19, 3.62, 1.5], [2.91, 3.99, 7.59], [5.25, 5.17, 5.61], [0.91, 4.43, 10.01], [6.66, 8.52, 9.29], [10.62, 10.11, 0.62], [4.48, 3.44, 9.58], [8.66, 4.62, 8.07], [3.58, 3.31, 4.9], [1.72, 7.36, 4.41], [8.86, 0.67, 2.02], [3.45, 6.26, 6.62], [2.57, 8.76, 6.47], [5.05, 2.18, 7.34], [8.22, 3.84, 1.91], [8.61, 6.54, 9.91], [6.92, 10.3, 0.55]], "Si": [[3.08, 7.61, 7.44], [0.09, 3.22, 10.74], [3.85, 2.75, 8.27], [6.29, 5.07, 4.32], [7.9, 3.34, 0.45], [1.98, 0.02, 2.91], [5.11, 0.69, 6.66], [9.7, 0.7, 3.35], [2.11, 7.04, 2.83], [9.49, 7.17, 0.26], [5.0, 6.31, 1.79], [6.2, 0.81, 10.62], [9.41, 3.41, 7.42], [2.96, 1.86, 4.86], [7.82, 10.29, 5.65], [0.0, 5.07, 2.19], [7.95, 7.19, 5.62], [5.39, 4.69, 10.06], [5.24, 9.08, 8.76], [1.7, 8.86, 5.09]]}}, "density": {"method": "The volume that VASP's r²SCAN+rVV10 gave after the learned potential's quench.", "known_error": "It was 4% from the measured density (root mean square) in 45 oxide glasses and dense films.", "g_per_cm3": 2.65}, "thermal_conductivity": {"method": "Calculated by the harmonic theory of Allen and Feldman, in r²SCAN+rVV10 without spin, by our plane-wave PAW DFT code. That relaxed the cell's atoms again at its volume, to 0.003 eV/Å, and found its force constants by perturbation theory, at 500 eV and Γ. They were interpolated to 4×4×4 wavevectors, with the long-ranged forces of the Born charges. A mode's diffusivity sums its couplings to the others by the heat flux, and we gave that sum's delta function a Gaussian's standard deviation of 1.5 meV, which is four spacings of the lower half of the modes. The modes have Bose–Einstein statistics, and the structure is frozen at every temperature. Anharmonicity, the long free paths of sound waves, any electrons' heat and a film's interfaces are left out.", "known_error": "It usually reads low, and it failed its check on films. For about 55 bulk oxide glasses at room temperature, it gave a median 0.8 of the measured value, and 0.65 to 1.1 for eight in ten. About a quarter of those were measured as diffusivities, which we multiplied by our own heat capacities. For 19 oxide and nitride films the median was 0.8 too, but that range was 0.5 to 1.6, and it predicted the changes between one laboratory's films no better than assuming none. In–Zn and In–Ga–Zn oxides read 0.45 to 0.75, and no oxide of Hf or Zr could be checked. Other temperatures are nearly unchecked, and the cold values can be much lower still, as Si₃N₄'s was at 100 K.", "at_300_k_w_per_m_k": 1.12, "along_x_y_and_z_at_300_k_w_per_m_k": [1.14, 1.13, 1.09], "by_temperature_w_per_m_k": {"100 K": 0.486, "150 K": 0.727, "200 K": 0.901, "250 K": 1.03, "300 K": 1.12, "400 K": 1.24, "500 K": 1.32, "600 K": 1.37}}, "dielectric_response": {"method": "Perturbation theory in r²SCAN+rVV10 by our DFT code, on a shifted 2×2×2 mesh, with the ions' part from the harmonic modes at Γ. One soft mode can dominate that part in a cell.", "known_error": "These weren't themselves checked against measurements. In 356 oxide cells both constants were a median 2% above those of a method in VASP, whose static constant erred by about 25% against measured oxides. That one was 1.6 to 1.8 times too high for five of nine films with much La or Zr, and only 0.4 to 0.6 of the four highest measured constants, those of Nb₂O₅, SrTa₂O₆, LaLuO₃ and a bismuth borate.", "electronic_dielectric_constant": 2.44, "static_dielectric_constant": 5.87, "mean_born_charges_e": {"Al": 2.74, "O": -1.7, "Si": 3.25}}, "run_times": ["r²SCAN+rVV10 relaxation, perturbation theory with a field and Allen–Feldman sums in our DFT code (100 atoms): 370 s on 16 vCPUs (AMD EPYC)."]}